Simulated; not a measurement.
{"formula": "CaPt3O6", "space_group": "Cmmm", "property": "electronic permittivity and Born charges", "method": {"name": "HSE06 perturbation theory, with the ions held, on the structure from r²SCAN", "program": "dft", "known_error": "In our tests of HSE06 on 19 crystals without moments, the electronic permittivity was typically 2% from the measured one, and at worst 35% too low."}, "notes": ["The indices and the reflectance, at normal incidence, hold well below the gap and above the vibrations, and the polarisability is by Clausius and Mossotti's relation. A single permittivity is a mean over directions, and the single index and the reflectance follow from the mean electronic permittivity. The principal indices are listed lowest first, and the birefringence is their spread.", "Tensors have x along a and y in the plane of a and b, and a Born tensor is that of the atom at its site's listed position, with a row for each direction of the field. An element's sites are numbered in the structure's order.", "The structure's stability wasn't tested in HSE06.", "The values leave out spin–orbit coupling."], "caution": "Some of these results are doubtful; see the notes after them.", "values": {"electronic_permittivity": 7.76, "refractive_index": 2.79, "principal_refractive_indices": [2.595, 2.685, 3.056], "birefringence": 0.461, "reflectance_below_the_gap": 0.223, "electronic_polarisability_Å3_per_formula_unit": 19.6, "electronic_permittivity_tensor": [[7.21, 0, 0], [0, 6.73, 0], [0, 0, 9.34]], "born_charges_e": [{"site": "Ca", "mean": 2.52, "tensor": [[2.1, 0, 0], [0, 3.3, 0], [0, 0, 2.16]]}, {"site": "Pt1", "mean": 0.78, "tensor": [[2.17, 0, 0], [0, 1.67, 0], [0, 0, -1.48]]}, {"site": "Pt2", "mean": 3.34, "tensor": [[2.95, 1.33, 0], [0.68, 1.58, 0], [0, 0, 5.49]]}, {"site": "O1", "mean": -1.86, "tensor": [[-3.31, 0, 0], [0, -1.28, 0], [0, 0, -1.0]]}, {"site": "O2", "mean": -1.56, "tensor": [[-0.89, 0.57, 0], [0.58, -1.39, 0], [0, 0, -2.41]]}]}, "structure": {"cell": {"a": 7.228, "b": 10.181, "c": 3.228}, "sites": [["Ca", "2a", 0, 0, 0], ["Pt", "2b", 0.5, 0, 0], ["Pt", "4f", 0.25, 0.25, 0.5], ["O", "4j", 0, 0.1625, 0.5], ["O", "8p", 0.2059, 0.3699, 0]], "relaxed_in": "r²SCAN", "starting_structure": "a calculated one, made by putting other elements into a structure from the Materials Project or the Crystallography Open Database and relaxing it with the learned potential PET-OMat"}, "ground_state": {"method": "r²SCAN", "program": "dft", "energy_above_hull_meV_per_atom": 0, "magnetic_order": "none"}, "notes_on_the_results": {"notes": ["Where the gap without exact exchange is narrow or closed, as it is here, HSE06's electronic permittivity can be far off.", "The remaining notes are on the crystal's structure and ground state.", "In r²SCAN, a gap as narrow as this crystal's is often half the real one, or less."]}, "run_times": {"this_property": ["HSE06 single point (10 atoms, 72 k-points): 10 s on 16 vCPUs (AMD EPYC).", "HSE06 DFPT permittivity and Born charges with their ground state (10 atoms, 72 k-points, 768-point k-mesh for the field's response in a reduced basis, 16-point k-mesh for the exact exchange in that response): 22 min on 16 vCPUs (AMD EPYC).", "Together these used 6.0 vCPU-hours."]}}